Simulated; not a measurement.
{"formula": "V4NiPt5", "space_group": "P4/mmm", "property": "electric field gradients and quadrupole couplings", "method": {"name": "r²SCAN", "program": "our DFT code", "known_error": "These runs use our DFT code's usual PAW data, as the ground state did."}, "notes": ["The gradients are for atoms at rest. Vzz is the tensor's principal value of largest size. A coupling is the size of eQVzz/h, for the isotope's tabulated quadrupole moment Q (Stone, IAEA, INDC(NDS)-0833, 2021). A site's number counts its element's sites in the structure's order.", "Spin–orbit coupling is left out, which can move the gradients at and beside Pt. In our tests it moved some heavy elements' by next to nothing, and Bi's in Bi₂Se₃ by over half.", "The remaining notes are on the crystal's structure and ground state.", "r²SCAN can give a metal moments that are too large, or that the real one lacks, and can choose the wrong order."], "caution": "Some of these results are doubtful; see the notes after them.", "values": {"sites": {"V1": {"Vzz_1e21_V_per_m2": 1.9, "asymmetry": 0.0, "isotope": "51V", "quadrupole_coupling_size_MHz": 2.38, "highest_NQR_line_MHz": 0.511}, "V2": {"Vzz_1e21_V_per_m2": 2.59, "asymmetry": 0.0, "isotope": "51V", "quadrupole_coupling_size_MHz": 3.26, "highest_NQR_line_MHz": 0.698}, "Ni": {"Vzz_1e21_V_per_m2": -3.69, "asymmetry": 0.0, "isotope": "61Ni", "quadrupole_coupling_size_MHz": 14.4, "highest_NQR_line_MHz": 7.22}, "Pt1": {"Vzz_1e21_V_per_m2": -3.34, "asymmetry": 0.0, "Vzz_axis": "along c"}, "Pt2": {"Vzz_1e21_V_per_m2": 7.13, "asymmetry": 0.03, "Vzz_axis": "along c"}, "Pt3": {"Vzz_1e21_V_per_m2": -2.43, "asymmetry": 0.0, "Vzz_axis": "along c"}}}, "structure": {"cell": {"a": 2.704, "c": 19.044}, "sites": [["V", "2g", 0, 0, 0.195], ["V", "2g", 0, 0, 0.3982], ["Ni", "1a", 0, 0, 0], ["Pt", "1d", 0.5, 0.5, 0.5], ["Pt", "2h", 0.5, 0.5, 0.0969], ["Pt", "2h", 0.5, 0.5, 0.2966]], "relaxed_in": "r²SCAN", "starting_structure": "a calculated one from the Alexandria database"}, "ground_state": {"method": "r²SCAN", "program": "our DFT code", "energy_above_hull_meV_per_atom": 65, "magnetic_order": "ferrimagnetic"}, "notes_on_the_results": {"notes": ["By Löwdin's projections in our DFT code, Pt1's d orbitals hold 8.87 electrons, and dxy + dx²−y² − (dxz + dyz)/2 − dz² is −0.03, with z along the axis of Vzz; Pt2's d orbitals hold 8.93 electrons, and dxy + dx²−y² − (dxz + dyz)/2 − dz² is −0.03, with z along the axis of Vzz; Pt3's d orbitals hold 8.87 electrons, and dxy + dx²−y² − (dxz + dyz)/2 − dz² is −0.02, with z along the axis of Vzz. These counts move charge from anions to cations, so they compare only between sites with like neighbours, and to about 0.03 electron. A positive imbalance makes Vzz more positive, but uneven p orbitals, which aren't counted, often outweigh it.", "The gradient at Pt1, Pt2 and Pt3 is what is left of large parts that cancel.", "The gradient at Ni is less sure than the known error says. In our repeats of gradients over 0.3 × 10²¹ V/m² that passed our other checks, our DFT code's and VASP's sizes differed by over a quarter at 17 of 48 sites of Ni, against 4% of the sites of most other elements.", "At V1, V2 and Ni, a coarser mesh of k-points may change the gradient by up to a quarter, or by 0.04 × 10²¹ V/m² where it is small.", "We haven't compared a gradient at Pt1, Pt2 and Pt3 with measurement, so the known error doesn't cover it.", "The gradients are those of the magnetic state, whose order, uneven filling of the orbitals or slight distortion can give a site a gradient or an asymmetry that the structure's symmetry forbids. Where it makes a site's atoms differ, the largest is given. Vzz runs from +1.80 to +1.90 at V1 and from −3.69 to −3.03 at Ni. An NQR line leaves out the hyperfine field of that order, which would split it."]}, "run_times": {"this_property": ["Our DFT code, r²SCAN single point with electric field gradients (20 atoms, 676 k-points, spin-polarised): 3.1 min on 16 vCPUs (Intel Xeon).", "Our DFT code, r²SCAN single point with electric field gradients on a coarser k-mesh as a check (20 atoms, 324 k-points, spin-polarised): 6.8 min on 4 vCPUs (Intel Xeon).", "Our DFT code, r²SCAN single point (20 atoms, 324 k-points, spin-polarised): 2.1 min on 16 vCPUs (AMD EPYC).", "Together these used 1.8 vCPU-hours."]}}